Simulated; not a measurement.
{"formula": "KCrO3(IO3)", "space_group": "P2_1/c", "property": "electric field gradients and quadrupole couplings", "method": {"name": "r²SCAN+rVV10", "program": "dft", "known_error": "In our tests on 74 crystals, 83 quadrupole couplings of various elements lay typically 10% from the measured ones, and within 25% four times in five, though small ones can be far off."}, "notes": ["The gradients are for atoms at rest. Vzz is the tensor's principal value of largest size. A coupling is the size of eQVzz/h, for the isotope's tabulated quadrupole moment Q (Stone, IAEA, INDC(NDS)-0833, 2021). A site's number counts its element's sites in the structure's order.", "Spin–orbit coupling is left out, which can move the gradients at and beside I. In our tests it moved some heavy elements' by next to nothing, and Bi's in Bi₂Se₃ by over half.", "The remaining notes are on the crystal's structure and ground state.", "In a chromate or an alkali metal's vanadate, the gap in r²SCAN+rVV10 can be too wide, as four were by 15 to 23% in our tests."], "caution": "Some of these results are doubtful; see the notes after them.", "structure": {"cell": {"a": 8.964, "b": 4.61, "c": 13.905, "beta": 106.79}, "sites": [["K", "4e", 0.0918, 0.092, 0.1667], ["Cr", "4e", 0.2215, 0.527, 0.9747], ["I", "4e", 0.4296, 0.6499, 0.3375], ["O", "4e", 0.1216, 0.0948, 0.3675], ["O", "4e", 0.1161, 0.756, 0.5163], ["O", "4e", 0.2354, 0.5863, 0.2625], ["O", "4e", 0.2871, 0.2319, 0.554], ["O", "4e", 0.3841, 0.7262, 0.9585], ["O", "4e", 0.4511, 0.0152, 0.2927]], "relaxed_in": "r²SCAN+rVV10", "starting_structure": "a calculated one from the Materials Project"}, "values": {"sites": {"K": {"Vzz_1e21_V_per_m2": 1.53, "asymmetry": 1.0, "isotope": "39K", "quadrupole_coupling_size_MHz": 2.22, "highest_NQR_line_MHz": 1.28}, "Cr": {"Vzz_1e21_V_per_m2": 4.49, "asymmetry": 0.23, "isotope": "53Cr", "quadrupole_coupling_size_MHz": 16.3, "highest_NQR_line_MHz": 8.2}, "I": {"Vzz_1e21_V_per_m2": -58.8, "asymmetry": 0.53, "Vzz_axis": "at 48° to its shortest bond (to O)", "isotope": "127I", "quadrupole_coupling_size_MHz": 979, "highest_NQR_line_MHz": 280}, "O1": {"Vzz_1e21_V_per_m2": -5.27, "asymmetry": 0.74, "isotope": "17O", "quadrupole_coupling_size_MHz": 3.26, "highest_NQR_line_MHz": 0.901}, "O2": {"Vzz_1e21_V_per_m2": -4.51, "asymmetry": 0.68, "isotope": "17O", "quadrupole_coupling_size_MHz": 2.79, "highest_NQR_line_MHz": 0.78}, "O3": {"Vzz_1e21_V_per_m2": 14.1, "asymmetry": 0.17, "isotope": "17O", "quadrupole_coupling_size_MHz": 8.72, "highest_NQR_line_MHz": 2.6}, "O4": {"Vzz_1e21_V_per_m2": -5.27, "asymmetry": 0.97, "isotope": "17O", "quadrupole_coupling_size_MHz": 3.26, "highest_NQR_line_MHz": 0.866}, "O5": {"Vzz_1e21_V_per_m2": 11.7, "asymmetry": 0.37, "isotope": "17O", "quadrupole_coupling_size_MHz": 7.27, "highest_NQR_line_MHz": 2.13}, "O6": {"Vzz_1e21_V_per_m2": 15.2, "asymmetry": 0.38, "isotope": "17O", "quadrupole_coupling_size_MHz": 9.38, "highest_NQR_line_MHz": 2.74}}}, "ground_state": {"method": "r²SCAN+rVV10", "program": "dft", "energy_above_hull_meV_per_atom": 4, "magnetic_order": "none"}, "notes_on_the_results": {"notes": ["By Löwdin's projections, I's p orbital along the axis of Vzz holds 1.12 electrons, and the two across it 0.84 each on average. These counts move charge from anions to cations, so they compare only between sites with like neighbours, and to about 0.03 electron. In our tests such counts followed large changes of a gradient, but not always those of about 10%.", "Where the asymmetry is near 1, Vzz's sign and axis say little."]}, "run_times": {"this_property": ["r²SCAN+rVV10 single point with electric field gradients (36 atoms, 80 k-points): 28 s on 16 vCPUs (AMD EPYC).", "r²SCAN+rVV10 single point (36 atoms, 80 k-points): 32 s on 16 vCPUs (AMD EPYC).", "Together these used 16 vCPU-minutes."]}}